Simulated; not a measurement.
{"formula": "Y3CuAg", "space_group": "Cmcm", "property": "magnetic ground state among collinear orders", "method": {"name": "r²SCAN", "program": "dft", "known_error": "On metals with no moment on V to Ni or in an f shell in our tests, it told rightly whether a magnet has a net moment or is an antiferromagnet in 4 of 7, gave moments to 7 of 18 that have no magnetic order, and made weak magnets' moments several times too large. Its competing phases and elements may have used any of our builds. Put on one zero, their energies agreed within 0.13 meV per atom in nine of ten, but about one magnetic run in fifty ended in another state."}, "notes": ["The moments are spins alone, and a site's is that within a sphere whose radius is about 0.4 of its atom's shortest bond.", "A label such as Y1 counts that element's sites, in the structure's order.", "r²SCAN can give a metal moments that are too large, or that the real one lacks, and can choose the wrong order."], "caution": "Some of these results are doubtful; see the notes after them.", "values": {"magnetic_order": "antiferromagnetic", "kind_of_order_is_decided_in_this_method": true, "net_moment_μB_per_formula_unit": 0.0, "site_moments_μB": {"Y1": [0.22, -0.22], "Y3": [0.22, -0.22]}, "list_of_orders": [{"order": "the ground state's order (spins opposed in none of the Y1–Y1 pairs at 5.04 Å, none of the Y3–Y3 pairs at 5.04 Å and all of the Y1–Y3 pairs at 7.06 Å)", "energy_meV_per_magnetic_atom": -5.8}, {"order": "parallel spins", "energy_meV_per_magnetic_atom": 0}, {"order": "spins opposed in half of the Y3–Y3 pairs at 5.04 Å (0.2 μB on only half of the Y)", "energy_meV_per_magnetic_atom": 0.4}]}, "structure": {"cell": {"a": 5.045, "b": 19.359, "c": 5.039}, "sites": [["Y", "4c", 0, 0.0679, 0.25], ["Y", "4c", 0, 0.2502, 0.25], ["Y", "4c", 0, 0.4324, 0.25], ["Cu", "4c", 0, 0.6574, 0.25], ["Ag", "4c", 0, 0.842, 0.25]], "relaxed_in": "r²SCAN", "starting_structure": "a calculated one from the Alexandria database"}, "ground_state": {"method": "r²SCAN", "program": "dft", "energy_above_hull_meV_per_atom": 40}, "notes_on_the_results": {"notes": ["By their coarse meshes of k-points, the list's energies can be several meV off.", "Spins are parallel out to 6.22 Å, and opposed in all of the Y1–Y3 pairs at 7.06 Å and in none of the Y1–Y1 pairs at 7.13 Å. The spins form (010) layers 2.6 to 7.1 Å apart, two up and two down.", "This is the lowest state found from 21 collinear starts. The list's distances and energies, per magnetic atom, are from rougher runs with fewer k-points, on the structure relaxed from parallel spins. With the full k-points, and relaxed only where that promised a gain, this state lies 7.8 meV per magnetic atom below parallel spins. Relaxing this order promised next to no gain, so its structure is the one to which the parallel start relaxed. The list leaves out further states, from +2.3 up. The atoms that count as magnetic here are 2/3 of the Y."]}}